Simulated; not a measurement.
{"formula": "BaHf4Se8", "space_group": "R-3m", "property": "optical response and colour of a metal", "method": {"name": "r²SCAN+rVV10", "program": "dft", "known_error": "In our tests on 21 metals, its reflectance near 633 nm missed the measured one by 4 percentage points in the median, but by 19 to 28 in copper, TiN and AuAl₂, and in an earlier test by 38 in VN."}, "notes": ["The spectrum is that of independent particles, without local fields or spin–orbit coupling. The free electrons' damping isn't calculated, but taken as 0.1 eV. The transitions between bands are smeared by 0.1 eV, and their lifetimes, which would smooth peaks and dips, are left out.", "A reflectance is a flat surface's at normal incidence, and the colour is that of its mirror reflection in daylight. They and ε are means over polarisations. The film is free-standing and has that mean ε, and the sunlight is AM1.5G. The sphere is far smaller than the wavelength, and a value for a range is a mean over photon energy.", "The lowest plasmon is taken as the first energy at which ε₁ rises through zero with an ε₂ under 2, or under 5 if that zero is sharp. The strongest peak of energy loss can lie far higher."], "structure": {"cell": {"a": 7.485, "c": 23.36}, "sites": [["Ba", "3a", 0, 0, 0], ["Hf", "3b", 0, 0, 0.5], ["Hf", "9d", 0.5, 0, 0.5], ["Se", "6c", 0, 0, 0.2341], ["Se", "18h", 0.164, 0.836, 0.568]], "relaxed_in": "r²SCAN+rVV10", "starting_structure": "a calculated one from the Alexandria database"}, "values": {"unscreened_plasma_energy_of_free_electrons_eV": 2.88, "least_unscreened_plasma_energy_over_polarisations_eV": 0.72, "polarisation_of_plasmon_and_onset": "across c", "lowest_plasmon_eV": 1.33, "interband_onset_eV": null, "width_of_clear_window_above_plasmon_eV": 0.69, "reflectance_percent": {"450 nm": 32, "550 nm": 31, "633 nm": 23, "650 nm": 21}, "permittivity_at_633_nm": {"ε1": 8.0, "ε2": 0.35}, "interband_ε2": {"0.5 eV": 3.1, "0.75 eV": 0.62, "1 eV": 0.21, "1.25 eV": 0.06, "1.5 eV": 0.05, "2 eV": 0.47, "3 eV": 4.9, "5 eV": 5.5}, "colour_CIELAB": {"L*": 62, "a*": -10, "b*": -3, "C*": 10}, "sunlight_absorbed_by_an_opaque_piece_percent": 66, "daylight_through_a_10_nm_film_percent": 57, "width_of_hyperbolic_range_eV": 0.93, "absorption_of_a_small_sphere_in_water_um2_per_um3": {"400 to 700 nm": 12, "700 to 1350 nm": 12}, "mean_interband_ε2_from_800_to_2500_nm": 0.51}, "ground_state": {"method": "r²SCAN+rVV10", "program": "dft", "energy_above_hull_meV_per_atom": 18, "magnetic_order": "none"}, "notes_on_the_results": {"notes": ["The free electrons' plasma energy is 2.88 eV (3.5 across c and 0.7 along c). The plasmon is given for light polarised across c, where the crystal conducts best. With the transitions between bands, the lowest plasmon lies at 1.33 eV, where that polarisation's ε₁ rises through zero and ε₂, with the free electrons' part, is 0.56. By axis, the lowest plasmons are: 1.33 eV across c and none under 8 eV (a zero at 0.27 eV is too damped) along c.", "Up to 8 eV, the mean ε₂ of the transitions between bands has local peaks of 9.2 at 2.5 eV and 9.2 at 5.9 eV. For light polarised across c, the ε₂ of the transitions between bands is already over 1 at 0.3 eV, the lowest energy that is looked at, so no onset is given. But it falls under 1 higher up. Counting only energies below 5 eV, it stays there longest from 0.72 eV, and that stretch ends at 2.02 eV. It stays under 1 from the plasmon up to 2.02 eV, which is a clear window of 0.69 eV.", "Between 0.5 and 5 eV, a small sphere of it in water absorbs with its most prominent peak at 1.13 eV, where its cross-section for each volume is 83 μm² per μm³ and ε is −3.6 + 0.97i for the polarisation that absorbs most. The sphere's plasmon needs ε₁ near −3.5 and a small ε₂.", "From 0.35 eV to 1.28 eV the crystal is hyperbolic: ε₁ is negative for one polarisation and positive for another, and in both larger in size than ε₂. The loss matters least at 0.84 eV, where ε is −13 + 2.5i across c and 5.8 + 0.25i along c. Its lower end is set by the positive ε₁, and just beyond it ε is 2.0 + 2.1i along c. Its upper end is set by the negative ε₁, and just beyond it ε is −0.56 + 0.61i across c."]}, "run_times": {"this_property": ["r²SCAN+rVV10 single point with independent-particle optics (13 atoms, 196 k-points, 251 bands, k·p interpolation between the k-points): 60 s on 16 vCPUs (AMD EPYC)."]}}